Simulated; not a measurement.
{"material": "amorphous Sr₀.₇Zr₀.₃O₁.₃ on monolayer WS₂", "family": "amorphous insulators on monolayer channels", "design": {"channel": "WS2", "host": "Sr", "guest": "Zr", "share": 0.3, "nitrogen": 0}, "what": "one cell of amorphous Sr₀.₇Zr₀.₃O₁.₃", "formula": "Sr30Zr13O56", "method": "Quenched from the melt with the learned potential PET-MAD, which also gave the vibrations, and relaxed with its cell in r²SCAN (our DFT code). The gap with vibrations is from one snapshot, so its difference from the gap at rest is noisy. A gap is at Γ. It passes over one filled level for every 20 anions, and up to as many empty ones that are spread over fewer than ten atoms. The optical permittivity is from r²SCAN in VASP.", "check_against_measurements": {"summary": "This method failed its check, against 20 barriers for holes by photoemission on MoS₂ and WS₂ of one or more layers. A change of insulator was 1.31 eV off (root mean square), where 0.5 was allowed and predicting no change gives 1.28. The values were 1.0 eV off, and the worst, one each of TiO₂ and ZnO, 2.5 eV. Three changes of channel on silica were 0.95 eV off, against 0.57. Six conduction edges by internal photoemission were from 0.4 eV too low to 1.4 eV too high. These figures are from before hydrogen was tethered to the anions in the melt. The channel's gap, which the barrier for electrons subtracts, is unchecked, as are the density, the permittivity and the bonds.", "properties": {}}, "caveats": ["By our own rule, a cell is partly crystallised if its cations' strongest Bragg peak is over half a perfect crystal's. Glassy ones have 0.15 to 0.4 of it, and some lie between.", "The hybrid's gaps of these glasses can miss those of real films by about 2 eV either way. Silica's is 9.9 eV against a measured 8.9 (Afanas'ev and Stesmans, 2000)."], "quench_ps": 13.8, "partly_crystallised": false, "density_g_cm3": 4.252, "optical_permittivity_zz": 3.236, "gap_ev": {"r2scan": 3.034, "hse06": 4.011, "dielectric_dependent_pbe0": 5.235, "dielectric_dependent_pbe0_with_vibrations": 4.987}, "cations": {"Sr": {"anions_around": 5.567, "median_bond_angstrom": 2.52}, "Zr": {"anions_around": 5.0, "median_bond_angstrom": 2.046}}, "largest_force_left_ev_angstrom": 0.037, "structure_from_learned_potential": {"lattice_angstrom": [[12.213, 0.0, 0.0], [0.0, 12.213, 0.0], [0.0, 0.0, 12.213]], "sites_fractional": [["O", 0.105, 0.486, 0.2662], ["Sr", 0.6042, 0.9818, 0.8491], ["Sr", 0.2703, 0.7624, 0.1793], ["O", 0.8185, 0.3684, 0.8599], ["O", 0.0941, 0.5345, 0.9013], ["Zr", 0.0744, 0.2389, 0.679], ["O", 0.5958, 0.442, 0.7133], ["Sr", 0.0208, 0.8633, 0.2955], ["Zr", 0.8741, 0.7807, 0.7586], ["O", 0.8539, 0.1593, 0.0065], ["Sr", 0.5297, 0.1991, 0.6692], ["O", 0.2775, 0.5507, 0.6262], ["O", 0.4736, 0.6386, 0.6059], ["O", 0.1992, 0.9815, 0.9965], ["O", 0.541, 0.9252, 0.2819], ["Sr", 0.0946, 0.9148, 0.6364], ["O", 0.2996, 0.4059, 0.9931], ["O", 0.4116, 0.8618, 0.0699], ["Sr", 0.0254, 0.3833, 0.4264], ["O", 0.2111, 0.6917, 0.7991], ["O", 0.6539, 0.7952, 0.4512], ["Sr", 0.657, 0.5097, 0.1857], ["O", 0.7883, 0.4038, 0.4664], ["O", 0.3859, 0.1324, 0.5262], ["Sr", 0.0836, 0.7533, 0.9407], ["O", 0.1637, 0.037, 0.4754], ["O", 0.0559, 0.7272, 0.1423], ["O", 0.8813, 0.6803, 0.8853], ["Sr", 0.532, 0.194, 0.1556], ["Zr", 0.7464, 0.2795, 0.3632], ["Sr", 0.5003, 0.4164, 0.9254], ["Zr", 0.3365, 0.71, 0.6943], ["O", 0.9568, 0.679, 0.3507], ["O", 0.1737, 0.2873, 0.5535], ["O", 0.2044, 0.9136, 0.2725], ["O", 0.7544, 0.8902, 0.7462], ["O", 0.3388, 0.2262, 0.3099], ["Sr", 0.0803, 0.5683, 0.6943], ["O", 0.9034, 0.2722, 0.3076], ["O", 0.7449, 0.1397, 0.2484], ["O", 0.6228, 0.7382, 0.1835], ["Sr", 0.732, 0.5445, 0.8215], ["Sr", 0.98, 0.1041, 0.4269], ["O", 0.1219, 0.2248, 0.3397], ["Zr", 0.9938, 0.5973, 0.2199], ["Sr", 0.3577, 0.9966, 0.6802], ["Sr", 0.1745, 0.0835, 0.1858], ["O", 0.8744, 0.9422, 0.4653], ["Sr", 0.4893, 0.2638, 0.4176], ["Zr", 0.427, 0.4656, 0.6763], ["O", 0.4409, 0.812, 0.776], ["Sr", 0.6913, 0.9954, 0.387], ["O", 0.7593, 0.6687, 0.6659], ["O", 0.6206, 0.2914, 0.0121], ["Sr", 0.8468, 0.7452, 0.4937], ["Zr", 0.5548, 0.7436, 0.3335], ["O", 0.9922, 0.8894, 0.8179], ["O", 0.9369, 0.1668, 0.6207], ["O", 0.3981, 0.3286, 0.7613], ["O", 0.6397, 0.838, 0.9834], ["Sr", 0.3654, 0.5721, 0.443], ["Sr", 0.8133, 0.3278, 0.6496], ["O", 0.6186, 0.3372, 0.2806], ["Sr", 0.4789, 0.7088, 0.9439], ["O", 0.697, 0.1673, 0.7836], ["Sr", 0.6424, 0.5345, 0.5306], ["O", 0.5625, 0.5826, 0.3535], ["Sr", 0.9909, 0.3827, 0.9634], ["Sr", 0.3313, 0.922, 0.4145], ["Zr", 0.7423, 0.2413, 0.9205], ["Sr", 0.2754, 0.2372, 0.8815], ["Sr", 0.0438, 0.0637, 0.8992], ["Sr", 0.7744, 0.0447, 0.6346], ["O", 0.5409, 0.0381, 0.0438], ["O", 0.1571, 0.0925, 0.7252], ["O", 0.2905, 0.6563, 0.0215], ["Zr", 0.9059, 0.1716, 0.1696], ["Sr", 0.2109, 0.3365, 0.1856], ["O", 0.4594, 0.416, 0.5229], ["O", 0.9834, 0.7431, 0.6383], ["Sr", 0.5985, 0.8013, 0.6445], ["O", 0.3895, 0.7432, 0.3446], ["O", 0.5655, 0.0035, 0.6486], ["O", 0.0802, 0.2638, 0.8417], ["O", 0.4046, 0.0717, 0.8527], ["Sr", 0.7689, 0.7029, 0.044], ["Zr", 0.2401, 0.1809, 0.4494], ["O", 0.0454, 0.2402, 0.1044], ["O", 0.9968, 0.3918, 0.6434], ["O", 0.6864, 0.1845, 0.4868], ["Zr", 0.5631, 0.8943, 0.1174], ["O", 0.2796, 0.8289, 0.5944], ["O", 0.3999, 0.5642, 0.8225], ["Zr", 0.3604, 0.0151, 0.9968], ["Zr", 0.2553, 0.5465, 0.9163], ["O", 0.976, 0.0399, 0.2212], ["O", 0.6214, 0.5675, 0.9872], ["O", 0.8549, 0.5482, 0.1496], ["O", 0.336, 0.1549, 0.0726]]}, "structure_after_r2scan": {"lattice_angstrom": [[12.0, -0.152, -0.002], [-0.152, 12.362, 0.438], [-0.002, 0.438, 12.417]], "sites_fractional": [["O", 0.0998, 0.5146, 0.2759], ["Sr", 0.6067, 0.9739, 0.8426], ["Sr", 0.2624, 0.7543, 0.1722], ["O", 0.8178, 0.3642, 0.8575], ["O", 0.0893, 0.521, 0.8896], ["Zr", 0.0678, 0.2306, 0.6674], ["O", 0.601, 0.4351, 0.7195], ["Sr", 0.0209, 0.8753, 0.2741], ["Zr", 0.8729, 0.7748, 0.7526], ["O", 0.8665, 0.1806, 0.0221], ["Sr", 0.5166, 0.2157, 0.6915], ["O", 0.2777, 0.5474, 0.6269], ["O", 0.4813, 0.6364, 0.6183], ["O", 0.2105, 0.0289, 0.9849], ["O", 0.5418, 0.9128, 0.2737], ["Sr", 0.1046, 0.9017, 0.628], ["O", 0.2913, 0.4055, 0.9975], ["O", 0.4059, 0.8643, 0.0591], ["Sr", 0.011, 0.4024, 0.4353], ["O", 0.2119, 0.6858, 0.7909], ["O", 0.6436, 0.7791, 0.4493], ["Sr", 0.6399, 0.5144, 0.1941], ["O", 0.7898, 0.4033, 0.4648], ["O", 0.3698, 0.1683, 0.5594], ["Sr", 0.0724, 0.7254, 0.9335], ["O", 0.1664, 0.0313, 0.4544], ["O", 0.0362, 0.7372, 0.1309], ["O", 0.8749, 0.6733, 0.8837], ["Sr", 0.5526, 0.1751, 0.1646], ["Zr", 0.7493, 0.2813, 0.3668], ["Sr", 0.494, 0.4097, 0.9383], ["Zr", 0.342, 0.7076, 0.6879], ["O", 0.9501, 0.6986, 0.3502], ["O", 0.1099, 0.2451, 0.5044], ["O", 0.2056, 0.9108, 0.2434], ["O", 0.7561, 0.8856, 0.7455], ["O", 0.3522, 0.1269, 0.3279], ["Sr", 0.0802, 0.5662, 0.689], ["O", 0.9177, 0.2713, 0.3253], ["O", 0.7536, 0.1471, 0.2566], ["O", 0.6086, 0.7267, 0.1835], ["Sr", 0.7269, 0.5391, 0.8279], ["Sr", 0.9791, 0.1021, 0.4424], ["O", 0.2867, 0.3396, 0.3667], ["Zr", 0.9786, 0.6137, 0.2281], ["Sr", 0.3644, 0.9936, 0.677], ["Sr", 0.2002, 0.0957, 0.1795], ["O", 0.8516, 0.9518, 0.4799], ["Sr", 0.4779, 0.2842, 0.413], ["Zr", 0.4306, 0.4719, 0.6832], ["O", 0.4432, 0.8073, 0.7716], ["Sr", 0.6757, 0.9968, 0.3924], ["O", 0.7589, 0.669, 0.6683], ["O", 0.6232, 0.2847, 0.0117], ["Sr", 0.8436, 0.7561, 0.4932], ["Zr", 0.5413, 0.7328, 0.3332], ["O", 0.0019, 0.8709, 0.8111], ["O", 0.9202, 0.1704, 0.6368], ["O", 0.3906, 0.3374, 0.7774], ["O", 0.6365, 0.8322, 0.9829], ["Sr", 0.343, 0.5364, 0.4339], ["Sr", 0.8097, 0.3317, 0.6577], ["O", 0.6191, 0.3329, 0.2788], ["Sr", 0.4731, 0.7071, 0.9442], ["O", 0.697, 0.1617, 0.7928], ["Sr", 0.6412, 0.5395, 0.532], ["O", 0.546, 0.5715, 0.3583], ["Sr", 0.9977, 0.3562, 0.952], ["Sr", 0.3284, 0.9231, 0.3888], ["Zr", 0.7424, 0.2347, 0.9252], ["Sr", 0.2684, 0.2379, 0.8962], ["Sr", 0.0473, 0.0447, 0.8747], ["Sr", 0.7605, 0.0505, 0.6328], ["O", 0.5594, 0.0327, 0.0397], ["O", 0.1439, 0.0822, 0.7014], ["O", 0.2725, 0.6456, 0.0203], ["Zr", 0.916, 0.1865, 0.184], ["Sr", 0.2094, 0.3874, 0.1876], ["O", 0.4668, 0.4151, 0.5408], ["O", 0.9833, 0.741, 0.6339], ["Sr", 0.6007, 0.8009, 0.6414], ["O", 0.3744, 0.7292, 0.339], ["O", 0.5617, 0.0018, 0.6403], ["O", 0.0802, 0.2445, 0.8316], ["O", 0.418, 0.0785, 0.8429], ["Sr", 0.7638, 0.6986, 0.0404], ["Zr", 0.2542, 0.1779, 0.4488], ["O", 0.061, 0.2664, 0.1309], ["O", 0.0054, 0.3907, 0.6365], ["O", 0.6799, 0.1836, 0.481], ["Zr", 0.5609, 0.8839, 0.1132], ["O", 0.2906, 0.8308, 0.5881], ["O", 0.4021, 0.5633, 0.8272], ["Zr", 0.3774, 0.0276, 0.9918], ["Zr", 0.2524, 0.5439, 0.9107], ["O", 0.9932, 0.0612, 0.2396], ["O", 0.6144, 0.5652, 0.9912], ["O", 0.8371, 0.5579, 0.1712], ["O", 0.3701, 0.1605, 0.0691]]}, "run_times": ["r²SCAN and HSE06 on the channel in our DFT code, 2 runs (3 to 12 atoms): 22 to 28 s each on 16 vCPUs (AMD EPYC, Intel Xeon).", "melt, quench and vibrations of the glass with PET-MAD, 6 runs (99 atoms): 1,698 to 3,676 s each on 4 vCPUs (AMD EPYC).", "r²SCAN relaxation of the glass in our DFT code, 6 runs (99 atoms): 137 to 946 s each on 16 vCPUs (AMD EPYC, Intel Xeon).", "levels of the glass in our DFT code, once with HSE06 and twice with dielectric-dependent PBE0, 6 runs (99 atoms): 280 to 644 s each on 16 vCPUs (AMD EPYC, Intel Xeon).", "melt and quench of the film with PET-MAD, 16 runs (120 atoms): 625 to 4,192 s each on 4 vCPUs (AMD EPYC, Intel Xeon).", "relaxation of the sheet on the film with PET-MAD and D3, 16 runs (156 atoms): 292 to 916 s each on 4 vCPUs (AMD EPYC).", "r²SCAN+rVV10 relaxation of the stack in our DFT code, 15 runs (156 atoms): 89 to 146 s each on 16 vCPUs (AMD EPYC, Intel Xeon).", "r²SCAN+rVV10 relaxation of the stack in our DFT code, with no result as it stopped with an error, 2 runs: 159 to 172 s each on 16 vCPUs (AMD EPYC)."]}